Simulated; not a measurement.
{"formula": "Hf3IrCu2", "space_group": "P-3m1", "property": "relaxed structure and formation energy", "method": {"name": "r²SCAN", "program": "dft", "known_error": "On alloys and other crystals with few anions or none in our tests, it missed measured formation enthalpies by 0.05 eV per atom and volumes by 1.5% on average. Its competing phases and elements may have used any of our builds. Put on one zero, their energies agreed within 0.13 meV per atom in nine of ten, but about one magnetic run in fifty ended in another state."}, "notes": ["A learned potential took the relaxation's first steps, and DFT finished it. No distortion of lower symmetry was looked for, except any that an order of spins or orbitals brings, so the crystal may be unstable against one.", "The values with spin–orbit coupling rest on a further run, with no atom moved. All the others leave it out.", "The hull is built from a list of measured and predicted phases of these elements, in the same method. Most of those were relaxed by a learned potential and then loosely by DFT, which in a few left the potential's cell as it was.", "In our tests the cohesive energies of 22 transition metals missed by 0.4 eV per atom on average, and a compound carries its elements' errors in proportion.", "The states at the Fermi level are averaged over about 0.1 eV.", "A label such as Hf1 counts that element's sites, in the structure's order.", "The formation energy is relative to hcp Hf, fcc Ir and fcc Cu.", "Our list of phases has no other structure of this formula, so none was compared."], "structure": {"cell": {"a": 4.566, "c": 5.638}, "sites": [["Hf", "1a", 0, 0, 0], ["Hf", "2d", "1/3", "2/3", 0.3345], ["Ir", "1b", 0, 0, 0.5], ["Cu", "2d", "1/3", "2/3", 0.8513]], "relaxed_in": "r²SCAN", "before_relaxation": {"source": "a calculated one from the Alexandria database", "space_group": "P-3m1", "cell": {"a": 4.59, "c": 5.678}, "sites": [["Hf", "1a", 0, 0, 0], ["Hf", "2d", "1/3", "2/3", 0.336], ["Ir", "1b", 0, 0, 0.5], ["Cu", "2d", "1/3", "2/3", 0.8549]]}}, "values": {"formation_energy_eV_per_atom": -0.474, "energy_above_hull_meV_per_atom": 29, "cohesive_energy_eV_per_atom": 6.14, "band_gap_eV": 0.0, "states_at_fermi_level_per_eV_per_atom": 0.72, "unenhanced_sommerfeld_coefficient_mJ_per_K2_per_mol_of_atoms": 1.69, "density_g_per_cm3": 13.94, "volume_Å3_per_atom": 16.97, "magnetic_order": "none", "formation_energy_with_spin_orbit_eV_per_atom": -0.484, "band_gap_with_spin_orbit_eV": 0.0, "states_at_fermi_level_with_spin_orbit_per_eV_per_atom": 0.73, "dimensions_of_bonding": 3, "is_polar": false, "nearest_neighbours_Å": {"Hf–Cu": 2.72, "Hf–Ir": 2.8}, "neighbours": {"Hf1": "6 Cu at 2.77 Å, 2 Ir at 2.82 Å and 6 Hf at 3.24 Å", "Hf2": "5 Cu (1 at 2.72, 3 at 2.84 and 1 at 2.91 Å), 3 Ir at 2.80 Å and 6 Hf (3 at 3.23 and 3 at 3.24 Å)", "Ir": "8 Hf (6 at 2.80 and 2 at 2.82 Å) and 6 Cu at 3.30 Å", "Cu": "8 Hf at 2.72 to 2.91 Å, 3 Cu at 3.12 Å and 3 Ir at 3.30 Å"}, "lowest_mixture_of_other_formulas": [{"formula": "Hf7Cu10", "space_group": "Cmce", "share_of_atoms": 0.405, "formation_energy_eV_per_atom": -0.19, "structure_is_from": "the Materials Project"}, {"formula": "Hf2IrCu", "space_group": "P2_1/m", "share_of_atoms": 0.381, "formation_energy_eV_per_atom": -0.662, "structure_is_by_analogy": true}, {"formula": "Hf2Ir", "space_group": "Pnma", "share_of_atoms": 0.214, "formation_energy_eV_per_atom": -0.812, "structure_is_from": "OQMD"}], "energy_above_that_mixture_meV_per_atom": 29}, "notes_on_the_results": {"notes": ["The relaxed crystal is itself among the listed phases, one from Alexandria.", "No lower state came from starting with parallel or opposed spins."]}, "run_times": {"relaxation_and_ground_state": ["The learned potential PET-MAD, first guess at the structure, which DFT may not use (6 atoms): 9 s on 4 vCPUs (AMD EPYC).", "r²SCAN single point, 18 runs: from 5 s (6 atoms, 486 k-points, light settings) to 62 s (12 atoms, 224 k-points, spin-polarised, light settings) on 4 vCPUs, summing to 5.0 min.", "r²SCAN single point (12 atoms, 256 k-points, spin-polarised, light settings): 3 s on one H100 GPU.", "r²SCAN relaxation (6 atoms, 448 k-points, 6 steps): 16 s on 4 vCPUs (Intel Xeon 6975P-C).", "r²SCAN single point with band energies (6 atoms, 525 k-points, bands at 231 k-points): 11 s on 4 vCPUs (AMD EPYC 9R45).", "r²SCAN single point with density of states (6 atoms, 240 k-points, 1,920-point k-mesh for the density of states): 12 s on 4 vCPUs (AMD EPYC).", "r²SCAN+SOC single point with density of states (6 atoms, 240 k-points, 1,920-point k-mesh for the density of states): 3 s on one H100 GPU.", "Together these used 23 vCPU-minutes and 7 s of an H100."]}}